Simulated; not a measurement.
{"formula": "YNi3Co4O12", "space_group": "Im-3", "property": "magnetic ground state among collinear orders", "method": {"name": "r²SCAN+U (U = 2.4 eV on Ni and 2.3 eV on Co)", "program": "dft", "known_error": "On oxides and halides with a U in our tests, it told rightly whether a magnet has a net moment or is an antiferromagnet in 158 of 184, missed measured ordered moments by 0.3 μB on average, and gave an order to 10 of 11 that really have none. Its competing phases and elements may have used any of our builds. Put on one zero, their energies agreed within 0.13 meV per atom in nine of ten, but about one magnetic run in fifty ended in another state."}, "notes": ["The moments are spins alone, and a site's is that within a sphere whose radius is about 0.4 of its atom's shortest bond.", "In our tests on oxides, the gap in r²SCAN with a U missed measured ones by 0.5 eV on average, and was about as often too wide as too narrow."], "caution": "Some of these results are doubtful; see the notes after them.", "values": {"magnetic_order": "ferrimagnetic", "kind_of_order_is_decided_in_this_method": true, "net_moment_μB_per_formula_unit": 1.0, "magnetisation_T": 0.065, "site_moments_μB": {"Ni": [1.07, 1.03, -1.05], "O": [0.06, -0.02, -0.07]}, "list_of_orders": [{"order": "the ground state's order (spins opposed in 2/3 of the Ni–Ni pairs at 3.55 Å)", "energy_meV_per_magnetic_atom": -10.0}, {"order": "parallel spins", "energy_meV_per_magnetic_atom": 0}, {"order": "spins opposed in all of the Ni–Ni pairs at 3.55 Å", "energy_meV_per_magnetic_atom": 3.8}, {"order": "spins opposed in 1/3 of the Ni–Ni pairs at 3.55 Å", "energy_meV_per_magnetic_atom": 4.1}]}, "structure": {"cell": {"a": 7.111}, "sites": [["Y", "2a", 0, 0, 0], ["Ni", "6b", 0, 0.5, 0.5], ["Co", "8c", 0.25, 0.25, 0.25], ["O", "24g", 0, 0.1761, 0.3064]], "relaxed_in": "r²SCAN+U (U = 2.4 eV on Ni and 2.3 eV on Co)", "starting_structure": "a calculated one from the Open Quantum Materials Database"}, "ground_state": {"method": "r²SCAN+U", "program": "dft", "energy_above_hull_meV_per_atom": 68}, "notes_on_the_results": {"notes": ["By their coarse meshes of k-points, the list's energies can be several meV off.", "Spins are opposed in 2/3 of the Ni–Ni pairs at 3.56 Å and in 2/3 at 5.03 Å.", "This is the lowest state found from ten collinear starts. The list's distances and energies, per Ni, are from rougher runs with fewer k-points, on the structure relaxed from parallel spins. With the two compared states relaxed and with the full k-points, this state lies 10.2 meV per Ni below parallel spins. The list leaves out the state without moments, which lies at +840.", "By our own fit to the orders' energies, the couplings compete. So a non-collinear order, which this search leaves out, may be lower.", "The electrons with a U may settle in several states, and this is the lowest that a search found in this cell. The orbitals with a U have less symmetry than the starting structure, and the atoms were free to follow. A run that starts from free atoms' orbitals, with high parallel spins, ends instead in a metal with moments of 1.7 μB. That lies 54 meV per atom above the lowest state that a search of the orbitals finds, with both on a starting guess that a learned potential had relaxed and DFT hadn't."]}}